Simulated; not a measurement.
{"formula": "Ca2YTaN4", "space_group": "P2/m", "property": "Bader charges", "method": {"name": "r²SCAN, with Bader's analysis of the density", "program": "our DFT code", "known_error": "In our tests on over 100 crystals, our DFT code's and VASP's mean charges of an element differed by 0.01 e in the median, and by about 0.3 e at most, in perchlorates, where our DFT code's match a calculation with all the electrons."}, "notes": ["A Bader charge is not an oxidation state: in a salt it's usually smaller, and in an alloy it also counts how the atoms share the space.", "Our own script averages the atoms' charges, and gives any maximum of the density on a bond between two like atoms of a non-metal or metalloid to those atoms.", "The values leave out spin–orbit coupling."], "caution": "The crystal's structure or ground state is in some doubt; see the notes after the results.", "values": {"mean_charges_e": {"Ca": 1.43, "Y": 1.96, "Ta": 2.53, "N": -1.84}, "mean_basin_volumes_Å3": {"Ca": 11.8, "Y": 12.2, "Ta": 10.6, "N": 15.1}}, "structure": {"cell": {"a": 5.795, "b": 3.307, "c": 5.896, "beta": 108.96}, "sites": [["Ca", "1a", 0, 0, 0], ["Ca", "1e", 0.5, 0.5, 0], ["Y", "1f", 0, 0.5, 0.5], ["Ta", "1g", 0.5, 0, 0.5], ["N", "2m", 0.27, 0, 0.7143], ["N", "2n", 0.2816, 0.5, 0.2865]], "relaxed_in": "r²SCAN", "starting_structure": "a calculated one from the Alexandria database"}, "ground_state": {"method": "r²SCAN", "program": "our DFT code", "energy_above_hull_meV_per_atom": 60, "magnetic_order": "none"}, "notes_on_the_results": {"notes": ["The remaining notes are on the crystal's structure and ground state.", "In r²SCAN, a gap as narrow as this crystal's is often half the real one, or less."]}, "run_times": {"this_property": ["Our DFT code, r²SCAN single point with Bader charges (8 atoms, 336 k-points): 20 s on 4 vCPUs (AMD EPYC)."]}}